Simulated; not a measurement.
{"step": "CHCCCHCHO* → CHCCCHCO* + H*", "face": "Ir(100)", "about": "Part of a network of reactions for the thermal atomic layer deposition of Ir on itself. The slab was cut from the crystal at rev-vdW-DF2's lattice (a = 3.859 Å), and is 7.7 Å thick, with its lowest 60% of atoms held. In rev-vdW-DF2 its surface energy is 22% above that of the lowest face that was tried, (111). In rev-vdW-DF2's tests of this slab with Cl, CO and an adatom, a finer k-mesh than the energies' moved an energy of adsorption by up to 0.009 eV (0.5%), a wider cell (where the site was the same) by 0.02 eV (0.9%), and more held layers by 0.06 eV (3.3%), where the percentages are of those energies' mean size. This face is as it was cut. A real clean Ir(100) takes on a denser, nearly hexagonal top layer, which many adsorbates undo, and which wasn't calculated.", "method": "Plane-wave PAW DFT in our DFT code. rev-vdW-DF2 made the structures and vibrations, from starts that learned potentials proposed, and r²SCAN+rVV10, optB88-vdW and RPBE are single points on those structures. optB88-vdW is close kin to rev-vdW-DF2, so their agreement shows little, and RPBE has no dispersion, so it binds large fragments too weakly. A star marks what is adsorbed. Each fragment is alone in its cell on a clean face, where a film that grows is crowded and rough. Energies are electronic, with no zero-point energy unless they say so. The slab is Ir80, with its lowest 48 atoms held, in a cell of 1.19 nm² by 25 Å, with a dipole correction. Its k-mesh is 2×2 shifted for structures and 3×3 shifted for energies, which are extrapolated from a Gaussian smearing of 0.2 eV. Each energy had a search for lower electronic states. rev-vdW-DF2's also tested for a magnet, and the other methods have spin only where it found one. Wavenumbers are with the slab held still, so by the reduced mass the stretch of a bond to one of its atoms is too low, by up to about half where that atom is much the lighter. Reactants and products are each at their lowest found, and apart, from runs that aren't among those timed here. Atoms count as bonded within 1.22 times the sum of their covalent radii plus 0.1 Å, and hollows of different stacking aren't told apart.", "search": "The learned potential PET-MAD began 18 scans and 40 guesses with the bonds half made, and refined the lowest, which it also tried at 24 other places. Another learned potential climbed from 32 copies of the lowest tops. DFT tried 3 of the lowest paths, and a lower one may exist. Moves between sites and conformers are taken to be faster than the step. One calculator jumped between all these structures, which is the likely cause of any warning on its trajectory's energy.", "known_errors": ["Against 15 barriers of small molecules on Ru, Rh, Ir and NiAl, derived from measurements (three are those of functionals that match molecular beams, one of them RPBE), the mean absolute error was 0.41 eV (46% of the mean size) in rev-vdW-DF2, 0.50 (55%) in r²SCAN+rVV10, 0.35 (39%) in optB88-vdW and 0.16 (18%) in RPBE. On average rev-vdW-DF2 put the 7 from the gas 0.56 eV (77%) too low, the 5 splittings on the surface 0.29 eV (31%) too low and the 3 recombinations 0.28 eV (22%) too high. In rev-vdW-DF2, 29 differences between them of over 0.2 eV (0.87 on average) were 58% off, and 86% had the right sign. So rev-vdW-DF2 missed our pass mark (0.2 eV and 25%, with differences under 50% off and 85% right in sign). RPBE met it. Trends between faces are barely tested. No measured case had a halogen, a precursor or a large ligand, or was on Mo or a silicide.", "A random 162 steps were searched again on PET-MAD alone, about three times as hard and from another seed. In rev-vdW-DF2 its top was over 0.1 eV lower (about 14% of a typical barrier) in 24, and that much higher in 11. Only 10 of the lower ones were converged saddles that lead to the products, and those were at most 0.5 eV lower.", "As a test of the program alone, VASP made r²SCAN+rVV10 single points on the same structures for 1099 steps of smaller fragments without spin. Its barriers differed from our DFT code's by a mean 0.004 eV (0.6% of their mean size), and by at most 0.03."], "outcome": "The top is a saddle that was converged on DFT's forces, with a negative curvature along its mode. DFT relaxations from its two sides gave the structures before and after it. Those could stop at 0.05 eV/Å, so either may be a shelf and no true minimum.", "top_above_the_reactants_eV": {"rev-vdW-DF2": 0.64, "r²SCAN+rVV10": 0.7, "optB88-vdW": 0.65, "RPBE": 0.48, "range": "0.22 eV, 36% of their mean size (0.06 eV without RPBE)"}, "reaction_energy_eV": {"rev-vdW-DF2": -0.3, "r²SCAN+rVV10": -0.33, "optB88-vdW": -0.27, "RPBE": -0.4, "range": "0.13 eV, 40% of their mean size (0.06 eV without RPBE)", "signs": "agree"}, "rates": {"about": "By transition-state theory, at kT/h over the highest in free energy of the top and the two sides, with no tunnelling, diffusion or count of equivalent paths. Where two fragments meet, a constant is per site, and is to be multiplied by both coverages. The adsorbate's atoms vibrate harmonically on a rigid slab, with imaginary modes and those under 50 cm⁻¹ raised to that, which understates the entropy of what is loosely bound.", "°C": [200, 300, 400], "forward": {"rev-vdW-DF2_zero_point_change_to_the_top_eV": -0.12, "rev-vdW-DF2_prefactor_over_the_top_at_300_°C_per_s": "2.4e+13", "log10_rate_constant_per_s": {"rev-vdW-DF2": [7.8, 8.9, 9.6], "r²SCAN+rVV10": [7.1, 8.3, 9.1], "optB88-vdW": [7.7, 8.7, 9.5], "RPBE": [9.5, 10.2, 10.8], "range": [2.4, 1.9, 1.7], "range_without_RPBE": [0.7, 0.6, 0.5]}}, "backward": {"rev-vdW-DF2_zero_point_change_to_the_top_eV": 0.03, "rev-vdW-DF2_prefactor_over_the_top_at_300_°C_per_s": "3.7e+12", "log10_rate_constant_per_s": {"rev-vdW-DF2": [2.2, 4.1, 5.3], "r²SCAN+rVV10": [1.3, 3.3, 4.6], "optB88-vdW": [2.4, 4.2, 5.5], "RPBE": [2.9, 4.6, 5.8], "range": [1.6, 1.3, 1.2], "range_without_RPBE": [1.1, 0.9, 0.9]}}}, "in_rev-vdW-DF2": {"apart": {"CHCCCHCHO*": "C to 2 Ir (×3); C to 1 Ir (×2); O to 1 Ir", "CHCCCHCO*": "C to 2 Ir (×3); C to 1 Ir (×2)", "H*": "H to 2 Ir"}, "along_the_path": {"before": {"eV_against_the_top_on_the_structures_mesh": -0.03, "parting_C7–H8_Å": 1.22, "bonded": "C to 2 Ir (×3); C to 1 Ir; H to 1 Ir"}, "top": {"eV_against_the_top_on_the_structures_mesh": 0.0, "parting_C7–H8_Å": 1.34, "bonded": "C to 2 Ir (×3); C to 1 Ir (×2); H to 1 Ir"}, "after": {"eV_against_the_top_on_the_structures_mesh": -0.83, "parting_C7–H8_Å": 2.57, "bonded": "C to 2 Ir (×4); C to 1 Ir; H to 2 Ir"}}, "at_the_top": {"bonds_to_the_slab_Å": {"C1–Ir(s)": [2.11, 2.11], "C3–Ir(s)": [2.15, 2.17], "C4–Ir(s)": [2.09, 2.15], "C5–Ir(s)": [2.3], "C7–Ir(s)": [2.39], "H8–Ir(s)": [1.72]}, "own_bonds_Å": {"C1–H2": 1.1, "C1–C3": 1.42, "C3–C4": 1.36, "C4–C5": 1.46, "C5–H6": 1.1, "C5–C7": 1.46, "C7–H8": 1.34, "C7–O9": 1.21}, "bader_charge_e": -0.56, "bader_charges_e": {"C1": -0.16, "H2": 0.1, "C3": -0.24, "C4": -0.18, "C5": -0.03, "H6": 0.1, "C7": 0.91, "H8": -0.0, "O9": -1.06}, "work_function_eV": {"clean": 5.81, "with_it": 5.4}, "d_band_centre_of_the_bonded_atoms_when_clean_eV": -2.02, "largest_move_of_a_slab_atom_Å": 0.17, "wavenumbers_cm-1": "152i 74 158 247 275 316 368 381 396 432 462 496 566 727 779 812 866 889 1003 1051 1105 1248 1616 1621 1725 3025 3030", "structure_Å": "C1 0.00 0.00 1.58; H2 0.01 0.53 2.54; C3 -0.04 -1.42 1.51; C4 -0.03 -2.78 1.59; C5 -0.56 -4.05 2.07; H6 -1.36 -4.00 2.82; C7 0.36 -5.17 2.18; H8 1.60 -4.82 1.78; O9 0.33 -6.15 2.88; Ir(s) -1.35 0.54 0.05; Ir(s) 1.39 0.52 0.07; Ir(s) -1.41 -2.20 0.05; Ir(s) 1.41 -2.29 0.15; Ir(s) -1.35 -4.94 0.10; Ir(s) 1.48 -5.03 0.07"}}, "run_times": ["a search for a fragment's poses with the learned potential PET-MAD (89 atoms): 1,116 s on 16 vCPUs (Intel Xeon).", "a search for a step's saddles with the learned potential PET-MAD (89 atoms): 1,864 s on 16 vCPUs (Intel Xeon).", "rev-vdW-DF2 search for a saddle and its ends in our DFT code, with the learned potential PET-MAD choosing the steps (89 atoms): 1,870 s on 16 vCPUs (Intel Xeon).", "rev-vdW-DF2 relaxation of a slab in our DFT code (80 atoms): 58 s on 16 vCPUs (Intel Xeon).", "rev-vdW-DF2 single point on a slab in our DFT code, with a search for lower electronic states, 3 runs (80 to 89 atoms): 29 to 641 s each on 16 vCPUs (AMD EPYC, Intel Xeon).", "r²SCAN+rVV10 single point on a slab in our DFT code, with a search for lower electronic states, 2 runs (80 to 89 atoms): 193 to 255 s each on 16 vCPUs (AMD EPYC).", "optB88-vdW single point on a slab in our DFT code, with a search for lower electronic states, 2 runs (80 to 89 atoms): 49 to 213 s each on 16 vCPUs (AMD EPYC, Intel Xeon).", "RPBE single point on a slab in our DFT code, with a search for lower electronic states, 2 runs (80 to 89 atoms): 56 to 117 s each on 16 vCPUs (AMD EPYC, Intel Xeon).", "searches for saddles and their ends with a learned potential, and not DFT (89 atoms): 31 s on one shared H100.", "rev-vdW-DF2 force constants of an adsorbate by finite differences in our DFT code, 2 runs (89 atoms): 552 to 717 s each on 16 vCPUs (AMD EPYC)."]}